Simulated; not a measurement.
{"formula": "CaYCuAg", "space_group": "F-43m", "property": "optical response and colour of a metal", "method": {"name": "r²SCAN", "program": "dft", "known_error": "In our tests on 21 metals, its reflectance near 633 nm missed the measured one by 4 percentage points in the median, but by 19 to 28 in copper, TiN and AuAl₂, and in an earlier test by 38 in VN."}, "notes": ["The spectrum is that of independent particles, without local fields or spin–orbit coupling. The free electrons' damping isn't calculated, but taken as 0.1 eV. The transitions between bands are smeared by 0.1 eV, and their lifetimes, which would smooth peaks and dips, are left out.", "A reflectance is a flat surface's at normal incidence, and the colour is that of its mirror reflection in daylight. They and ε are means over polarisations. The film is free-standing and has that mean ε, and the sunlight is AM1.5G. The sphere is far smaller than the wavelength, and a value for a range is a mean over photon energy. The dip is the lowest clear local minimum from 390 to 750 nm, and its place is only rough.", "r²SCAN puts the filled d bands of Cu and Ag too high, so any transitions from them begin too low, in a true metal by some tenths of an eV.", "The lowest plasmon is taken as the first energy at which ε₁ rises through zero with an ε₂ under 2, or under 5 if that zero is sharp. The strongest peak of energy loss can lie far higher. Over 8 eV ε₁ often grazes zero, so the plasmon can be many eV wide, and another zero could have counted. Its energy hasn't been tested against measurement."], "structure": {"cell": {"a": 7.13}, "sites": [["Ca", "4a", 0, 0, 0], ["Y", "4b", 0.5, 0.5, 0.5], ["Cu", "4c", 0.25, 0.25, 0.25], ["Ag", "4d", 0.75, 0.75, 0.75]], "relaxed_in": "r²SCAN", "starting_structure": "a calculated one from the Alexandria database"}, "values": {"unscreened_plasma_energy_of_free_electrons_eV": 5.55, "lowest_plasmon_eV": 11.02, "interband_onset_eV": null, "reflectance_percent": {"450 nm": 34, "550 nm": 45, "633 nm": 41, "650 nm": 44}, "permittivity_at_633_nm": {"ε1": -1.6, "ε2": 5.8}, "dip_in_reflectance": {"wavelength_nm": 400, "reflectance_percent": 28}, "interband_ε2": {"0.5 eV": 55, "0.75 eV": 20, "1 eV": 8.4, "1.25 eV": 4.5, "1.5 eV": 3.8, "2 eV": 6.0, "3 eV": 5.1, "5 eV": 5.6}, "plasmonic_quality_−ε1/ε2_at_633_nm": 0.28, "colour_CIELAB": {"L*": 72, "a*": -8, "b*": 10, "C*": 13}, "sunlight_absorbed_by_an_opaque_piece_percent": 35, "daylight_through_a_10_nm_film_percent": 49, "absorption_of_a_small_sphere_in_water_um2_per_um3": {"400 to 700 nm": 37, "700 to 1350 nm": 8.3}, "mean_interband_ε2_from_800_to_2500_nm": 14}, "ground_state": {"method": "r²SCAN", "program": "dft", "energy_above_hull_meV_per_atom": 100, "magnetic_order": "none"}, "notes_on_the_results": {"notes": ["The mean ε₁ first rises through zero at 2.87 eV, but with an ε₂ of 5.3 that is too damped to count as a plasmon. The lowest zero that is sharp, or has little loss, is the plasmon at 11.02 eV.", "Up to 8 eV, the mean ε₂ of the transitions between bands has local peaks of 7.9 at 2.2 eV, 7.5 at 4.2 eV and 3.6 at 7.5 eV. It is already over 1 at 0.3 eV, the lowest energy that is looked at, so no onset is given. A clear window, in which it stays under 1 just above the plasmon, is looked for only where the plasmon lies under 5 eV.", "Between 0.5 and 5 eV, a small sphere of it in water absorbs with its most prominent peak at 1.82 eV, where its cross-section for each volume is 45 μm² per μm³ and ε is −4.0 + 4.3i. By 5 eV that cross-section has risen further, to 86. The sphere's plasmon needs ε₁ near −3.5 and a small ε₂."]}, "run_times": {"this_property": ["r²SCAN single point with independent-particle optics (4 atoms, 9×9×9 k-mesh, 68 bands, k·p interpolation between the k-points): 28 s on 4 vCPUs (Intel Xeon)."]}}